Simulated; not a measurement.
{"formula": "LaNiP", "space_group": "P6_3/mmc", "property": "phonon-limited electrical resistivity", "method": {"name": "Harmonic phonons and their coupling to the electrons by linear response in r²SCAN, without spin–orbit coupling, and then the Boltzmann equation, whose result our own script scales to the converged plasma energy", "program": "dft", "known_error": "In our tests it gave 0.35 to 1.6 times the measured resistivities of 37 compounds, and typically 0.85 times."}, "notes": ["The mesh of phonons stands for a supercell 12 Å wide. The electrons' smearing of 0.4 eV, with which the phonons were calculated, can hide a weak charge-density wave. For the sums over the Fermi surface, the phonons and their coupling were interpolated onto a much denser mesh.", "The resistivity that is given without an axis is the inverse of the conductivity's mean over directions, the mean free path is a mean too, and the plasma energy a root mean square.", "The wire is a square one along the best of three directions at right angles, whose walls scatter every electron diffusely. Wires in other directions may differ: in our two tests on cubic metals, they gave up to 7% more in NiAl, and about twice as much in ReO₃.", "In our tests on 20 superconductors, λ in r²SCAN was typically 1.5 times the value inferred from experiment."], "caution": "Some of these results are doubtful; see the notes after them.", "structure": {"cell": {"a": 4.014, "c": 16.477}, "sites": [["La", "2a", 0, 0, 0], ["La", "2b", 0, 0, 0.25], ["Ni", "4f", "1/3", "2/3", 0.1236], ["P", "4f", "1/3", "2/3", 0.6255]], "relaxed_in": "r²SCAN", "starting_structure": "a calculated one from the Materials Project"}, "values": {"resistivity_300K_microohm_cm": 68, "resistivity_by_axis_300K_microohm_cm": {"a": 50, "c": 240}, "resistivity_rise_300K_percent_per_K": 0.37, "resistivity_77K_microohm_cm": 10, "resistivity_of_8nm_wire_along_best_of_three_axes_300K_microohm_cm": 71, "current_weighted_mean_free_path_300K_nm": 4.6, "drude_lifetime_300K_fs": 13, "electronic_thermal_conductivity_by_wiedemann_franz_300K_W_per_m_K": 11, "plasma_energy_eV": 2.4, "plasma_energy_by_axis_eV": {"a": 2.7, "c": 1.3}, "root_mean_square_fermi_speed_1e6_m_per_s": 0.29, "states_of_both_spins_at_fermi_level_per_eV_per_atom": 0.5, "electron_phonon_coupling_lambda": 0.33, "transport_electron_phonon_coupling": 0.33, "phonon_energy_below_which_half_of_the_transport_coupling_lies_meV": 16, "phonon_energy_below_which_half_of_the_resistivity_at_77K_lies_meV": 14}, "ground_state": {"method": "r²SCAN", "program": "dft", "energy_above_hull_meV_per_atom": 11, "magnetic_order": "none"}, "notes_on_the_results": {"notes": ["In μΩ cm, the resistivity is 1207 times the transport coupling, λ_tr, over the square of the plasma energy in eV, times 0.95 for how fully 300 K excites the phonons, and times 1.00 for the rest: the current favours the states that scatter least, and the bands change within kT of the Fermi level. The rise with temperature and the value at 77 K are by Ziman's formula, which at 77 K lay 10 to 80% above the full Boltzmann equation in our tests.", "The mean free path isn't scaled to the converged plasma energy, and its convergence with the mesh for the Fermi surface wasn't checked. With an eighth of the points on the mesh for the Fermi surface, the resistivity comes out within 1%, and the wire's differs by under 1%. The full mesh's density of states is within 3% of the converged one. The phonons' own mesh wasn't refined. The phonons were calculated directly at none of the wavevectors that would double the primitive cell, so an instability there could be missed.", "The remaining notes are on the crystal's structure and ground state.", "The crystal lies 11 meV per atom above another structure of this formula, in space group P6_3/mmc too but with its atoms arranged differently."]}, "run_times": {"this_property": ["r²SCAN single point, 2 runs (12 atoms): 9 s (72 k-points) and 20 s (432 k-points) on 4 vCPUs (AMD EPYC).", "r²SCAN relaxation (12 atoms, 243 k-points, 2 steps): 9 s on 16 vCPUs (AMD EPYC).", "r²SCAN DFPT electron–phonon coupling with its ground state, Boltzmann resistivity and Eliashberg equations (12 atoms, 243 k-points, 9-point q-mesh, 4,608-point fine k- and q-mesh): 48 min on 60 vCPUs (Intel Xeon).", "Together these used 48 vCPU-hours."]}}